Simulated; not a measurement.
{"formula": "Mg4Al5", "space_group": "P6_3/mmc", "property": "electric field gradients and quadrupole couplings", "method": {"name": "r²SCAN", "program": "dft", "known_error": "In our tests on 74 crystals, 83 quadrupole couplings of various elements lay typically 10% from the measured ones, and within 25% four times in five, though small ones can be far off."}, "notes": ["The gradients are for atoms at rest. Vzz is the tensor's principal value of largest size. A coupling is the size of eQVzz/h, for the isotope's tabulated quadrupole moment Q (Stone, IAEA, INDC(NDS)-0833, 2021). A site's number counts its element's sites in the structure's order."], "caution": "Some of these results are doubtful; see the notes after them.", "values": {"sites": {"Mg1": {"Vzz_1e21_V_per_m2": 0.41, "asymmetry": 0.0, "isotope": "25Mg", "quadrupole_coupling_size_MHz": 1.97, "highest_NQR_line_MHz": 0.591}, "Mg2": {"Vzz_1e21_V_per_m2": -0.45, "asymmetry": 0.0, "isotope": "25Mg", "quadrupole_coupling_size_MHz": 2.15, "highest_NQR_line_MHz": 0.644}, "Al1": {"Vzz_1e21_V_per_m2": -1.21, "asymmetry": 0.0, "Vzz_axis": "along c (towards a neighbouring Mg)", "isotope": "27Al", "quadrupole_coupling_size_MHz": 4.29, "highest_NQR_line_MHz": 1.29}, "Al2": {"Vzz_1e21_V_per_m2": -1.02, "asymmetry": 0.9, "Vzz_axis": "at right angles to c", "isotope": "27Al", "quadrupole_coupling_size_MHz": 3.63, "highest_NQR_line_MHz": 0.975}}}, "structure": {"cell": {"a": 5.247, "c": 15.713}, "sites": [["Mg", "4e", 0, 0, 0.1495], ["Mg", "4f", "1/3", "2/3", 0.0735], ["Al", "4f", "1/3", "2/3", 0.606], ["Al", "6h", 0.4978, 0.9956, 0.25]], "relaxed_in": "r²SCAN", "starting_structure": "a guess, made by putting other elements into another crystal's structure, and relaxing or resizing it with learned potentials"}, "ground_state": {"method": "r²SCAN", "program": "dft", "energy_above_hull_meV_per_atom": 88, "magnetic_order": "none"}, "notes_on_the_results": {"notes": ["At Al2, a coarser mesh of k-points changes the gradient by 8%.", "By Löwdin's projections, Al1's p orbital along the axis of Vzz holds 0.96 electrons, and the two across it 1.03 each on average; Al2's p orbital along the axis of Vzz holds 0.74 electrons, and the two across it 0.93 each on average. These counts move charge from anions to cations, so they compare only between sites with like neighbours, and to about 0.03 electron. In our tests an imbalance of under 0.2 electron followed the gradient poorly.", "At Mg1 and Mg2, a coarser mesh of k-points may change the gradient by up to a quarter, or by 0.04 × 10²¹ V/m² where it is small.", "Where the asymmetry is near 1, Vzz's sign and axis say little."]}, "run_times": {"this_property": ["r²SCAN single point with electric field gradients, 2 runs (18 atoms): 7 s (400 k-points) and 12 s (576 k-points) on 16 vCPUs (AMD EPYC).", "r²SCAN single point (18 atoms, 400 k-points): 13 s on 16 vCPUs (Intel Xeon).", "Together these used 8.5 vCPU-minutes."]}}